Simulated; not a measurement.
{"formula": "Sc2Pd7Au3", "space_group": "Fmmm", "property": "relaxed structure and formation energy", "method": {"name": "r²SCAN", "program": "our DFT code", "known_error": "On alloys and other crystals with few anions or none in our tests, it missed measured formation enthalpies by 0.05 eV per atom and volumes by 1.5% on average. Its competing phases and elements may have used any of our builds. Put on one zero, their energies agreed within 0.13 meV per atom in nine of ten, but about one magnetic run in fifty ended in another state."}, "notes": ["A learned potential took the relaxation's first steps, and DFT finished it. No distortion of lower symmetry was looked for, except any that an order of spins or orbitals brings, so the crystal may be unstable against one.", "The values with spin–orbit coupling rest on a further run, with no atom moved. All the others leave it out.", "The hull is built from a list of measured and predicted phases of these elements, in the same method. Most of those were relaxed by a learned potential and then loosely by DFT, which in a few left the potential's cell as it was.", "In our tests the cohesive energies of 22 transition metals missed by 0.4 eV per atom on average, and a compound carries its elements' errors in proportion.", "The states at the Fermi level are averaged over about 0.1 eV.", "A label such as Pd1 counts that element's sites, in the structure's order.", "The formation energy is relative to hcp Sc (ferromagnetic in r²SCAN, unlike the real metal; the moments lower that metal by about 40 meV per Sc atom), fcc Pd (ferromagnetic in r²SCAN, unlike the real metal; the moments lower that metal by about 10 meV per Pd atom) and fcc Au.", "Our list of phases has no other structure of this formula, so none was compared."], "structure": {"cell": {"a": 5.764, "b": 7.777, "c": 17.283}, "sites": [["Sc", "8i", 0, 0, 0.1638], ["Pd", "4a", 0, 0, 0], ["Pd", "8f", 0.25, 0.25, 0.25], ["Pd", "16j", 0.25, 0.25, 0.0838], ["Au", "4b", 0, 0, 0.5], ["Au", "8i", 0, 0, 0.3336]], "relaxed_in": "r²SCAN", "before_relaxation": {"source": "a calculated one from the Alexandria database", "space_group": "Fmmm", "cell": {"a": 5.836, "b": 7.806, "c": 17.469}, "sites": [["Sc", "8i", 0, 0, 0.1637], ["Pd", "4a", 0, 0, 0], ["Pd", "8f", 0.25, 0.25, 0.25], ["Pd", "16j", 0.25, 0.25, 0.0838], ["Au", "4b", 0, 0, 0.5], ["Au", "8i", 0, 0, 0.3335]]}}, "values": {"formation_energy_eV_per_atom": -0.593, "energy_above_hull_meV_per_atom": 49, "cohesive_energy_eV_per_atom": 4.51, "band_gap_eV": 0.0, "states_at_fermi_level_per_eV_per_atom": 0.31, "unenhanced_sommerfeld_coefficient_mJ_per_K2_per_mol_of_atoms": 0.73, "density_g_per_cm3": 12.22, "volume_Å3_per_atom": 16.14, "magnetic_order": "none", "formation_energy_with_spin_orbit_eV_per_atom": -0.598, "band_gap_with_spin_orbit_eV": 0.0, "states_at_fermi_level_with_spin_orbit_per_eV_per_atom": 0.32, "dimensions_of_bonding": 3, "is_polar": false, "nearest_neighbours_Å": {"Sc–Pd": 2.79, "Pd–Au": 2.81, "Pd–Pd": 2.82}, "neighbours": {"Sc": "9 Pd (4 at 2.79, 1 at 2.83 and 4 at 2.84 Å) and 3 Au (2 at 2.88 and 1 at 2.94 Å) [cuboctahedron]", "Pd1": "8 Pd at 2.82 Å, 2 Sc at 2.83 Å and 2 Au at 2.88 Å [cuboctahedron]", "Pd2": "4 Au at 2.82 Å, 4 Sc at 2.84 Å and 4 Pd (2 at 2.87 and 2 at 2.88 Å) [cuboctahedron]", "Pd3": "2 Sc at 2.79 Å, 4 Au (2 at 2.81 and 2 at 2.82 Å) and 6 Pd at 2.82 to 2.89 Å [cuboctahedron]", "Au1": "10 Pd (8 at 2.82 and 2 at 2.88 Å) and 2 Au at 2.88 Å [cuboctahedron]", "Au2": "8 Pd (4 at 2.81 and 4 at 2.82 Å), 1 Au at 2.88 Å and 3 Sc (2 at 2.88 and 1 at 2.94 Å) [cuboctahedron]"}, "lowest_mixture_of_other_formulas": [{"formula": "Sc2Pd5Au", "space_group": "Pbam", "share_of_atoms": 0.476, "formation_energy_eV_per_atom": -0.895, "structure_is_from": "OQMD"}, {"formula": "ScPd6Au5", "space_group": "Immm", "share_of_atoms": 0.381, "formation_energy_eV_per_atom": -0.39, "structure_is_from": "Alexandria"}, {"formula": "ScPd6Au2", "space_group": "P4_2/mnm", "share_of_atoms": 0.143, "formation_energy_eV_per_atom": -0.469, "structure_is_from": "Alexandria"}], "energy_above_that_mixture_meV_per_atom": 49}, "repeats": [{"of": "relaxation and ground state", "report": ["VASP relaxed Sc₂Pd₇Au₃ again in r²SCAN, from our DFT code's structure but with its own starting spins, with VASP's own PAW files and energies of the elements. Our DFT code's values are in brackets.", "It has space group Fmmm, with a = 5.764 Å (5.764 Å), b = 7.767 Å (7.777 Å), c = 17.316 Å (17.283 Å), and no atom shifted by more than 0.005 Å within the cell.", "Formation energy: −0.593 eV per atom (−0.593).", "Volume: 16.15 Å³ per atom (16.14).", "Gap: 0.00 eV (0.00)."], "run_times": {"this_calculation": ["The learned potential PET-OMat, finite-difference Hessian to precondition DFT's relaxation (12 atoms): 6 s on 4 vCPUs (AMD EPYC)."]}}], "notes_on_the_results": {"notes": ["No lower state came from starting with parallel spins."]}, "run_times": {"relaxation_and_ground_state": ["The learned potential PET-MAD, first guess at the structure, which DFT may not use (12 atoms): 12 s on 4 vCPUs (AMD EPYC).", "Our DFT code, r²SCAN single point, 5 runs (12 atoms): from 8 s (189 k-points, light settings) to 23 s (432 k-points) on 4 vCPUs, summing to 79 s.", "Our DFT code, r²SCAN relaxation (12 atoms, 189 k-points, 5 steps): 13 s on 16 vCPUs (Intel Xeon).", "Our DFT code, r²SCAN single point with band energies (12 atoms, 256 k-points, bands at 188 k-points): 22 s on 16 vCPUs (Intel Xeon).", "Our DFT code, r²SCAN single point with density of states (12 atoms, 96 k-points, 768-point k-mesh for the density of states): 15 s on 16 vCPUs (Intel Xeon).", "Our DFT code, r²SCAN+SOC single point with density of states (12 atoms, 96 k-points, 768-point k-mesh for the density of states): 37 s on 16 vCPUs (Intel Xeon).", "Together these used 29 vCPU-minutes."]}}